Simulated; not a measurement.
{"formula": "MoPd12Ga3", "space_group": "P4/mmm", "property": "magnetic ground state among collinear orders", "method": {"name": "r²SCAN", "program": "dft", "known_error": "On metals with no moment on V to Ni or in an f shell in our tests, it told rightly whether a magnet has a net moment or is an antiferromagnet in 4 of 7, gave moments to 7 of 18 that have no magnetic order, and made weak magnets' moments several times too large. Its competing phases and elements may have used any of our builds. Put on one zero, their energies agreed within 0.13 meV per atom in nine of ten, but about one magnetic run in fifty ended in another state."}, "notes": ["The moments are spins alone, and a site's is that within a sphere whose radius is about 0.4 of its atom's shortest bond.", "The polarisation is averaged over about 0.1 eV."], "caution": "Some of these results are doubtful; see the notes after them.", "values": {"magnetic_order": "ferromagnetic", "kind_of_order_is_decided_in_this_method": false, "net_moment_μB_per_formula_unit": 0.53, "magnetisation_T": 0.026, "site_moments_μB": {"Mo": 0.49}, "spin_polarisation_at_fermi_level_percent": 14, "list_of_orders": [{"order": "parallel spins", "energy_meV_per_magnetic_atom": 0}, {"order": "spins opposed in none of the Mo–Mo pairs at 3.89 Å and all at 15.61 Å", "energy_meV_per_magnetic_atom": 0.5}, {"order": "spins opposed in all of the Mo–Mo pairs at 3.89 Å and none at 15.61 Å", "energy_meV_per_magnetic_atom": 1.0}, {"order": "spins opposed in all of the Mo–Mo pairs at 3.89 Å and all at 15.61 Å", "energy_meV_per_magnetic_atom": 1.5}]}, "structure": {"cell": {"a": 3.885, "c": 15.605}, "sites": [["Mo", "1a", 0, 0, 0], ["Pd", "1c", 0.5, 0.5, 0], ["Pd", "1d", 0.5, 0.5, 0.5], ["Pd", "2h", 0.5, 0.5, 0.2481], ["Pd", "4i", 0, 0.5, 0.1223], ["Pd", "4i", 0, 0.5, 0.3751], ["Ga", "1b", 0, 0, 0.5], ["Ga", "2g", 0, 0, 0.2586]], "relaxed_in": "r²SCAN", "starting_structure": "a calculated one from the Alexandria database"}, "ground_state": {"method": "r²SCAN", "program": "dft", "energy_above_hull_meV_per_atom": 38}, "notes_on_the_results": {"notes": ["By their coarse meshes of k-points, the list's energies can be several meV off.", "The magnetic order is undecided, since the lowest states are too close to rank with confidence. One of them has opposed spins and no net moment, and the values are for another. DFT often gives a metal weak moments that the real one lacks, so this one's may not be real.", "This is the lowest state found from seven collinear starts. The list's distances and energies, per Mo, are from rougher runs with fewer k-points, on the structure relaxed from parallel spins. With the full k-points, and relaxed only where that promised a gain, the best other state lies 0.7 meV per Mo higher. The list leaves out the state without moments, which lies at +8.0."]}}